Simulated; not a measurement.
{"formula": "Rh5Zn2SnB2", "space_group": "P4/mbm", "property": "relaxed structure and formation energy", "method": {"name": "r²SCAN", "program": "dft", "known_error": "On alloys and other crystals with few anions or none in our tests, it missed measured formation enthalpies by 0.05 eV per atom and volumes by 1.5% on average. Its competing phases and elements may have used any of our builds. Put on one zero, their energies agreed within 0.13 meV per atom in nine of ten, but about one magnetic run in fifty ended in another state."}, "notes": ["A learned potential took the relaxation's first steps, and DFT finished it. No distortion of lower symmetry was looked for, except any that an order of spins or orbitals brings, so the crystal may be unstable against one.", "The values with spin–orbit coupling rest on a further run, with no atom moved. All the others leave it out.", "The hull is built from a list of measured and predicted phases of these elements, in the same method. Most of those were relaxed by a learned potential and then loosely by DFT, which in a few left the potential's cell as it was.", "In our tests the cohesive energies of 22 transition metals missed by 0.4 eV per atom on average, and a compound carries its elements' errors in proportion.", "The states at the Fermi level are averaged over about 0.1 eV.", "A label such as Rh1 counts that element's sites, in the structure's order.", "Our list of phases has no other structure of this formula, so none was compared.", "r²SCAN puts grey tin, the reference for Sn, about 0.1 eV per atom too far below white tin, the metal (against the real difference in Mehl et al., arXiv:2010.07168). So a metal's formation energy can be about 0.1 eV too high for each Sn atom, as our fit to measured intermetallics also finds, with a wide scatter. That changes its energy above the hull only where elemental Sn is a competing phase."], "structure": {"cell": {"a": 9.48, "c": 2.918}, "sites": [["Rh", "2c", 0, 0.5, 0.5], ["Rh", "8j", 0.0765, 0.2199, 0.5], ["Zn", "4g", 0.1754, 0.6754, 0], ["Sn", "2a", 0, 0, 0], ["B", "4g", 0.3772, 0.8772, 0]], "relaxed_in": "r²SCAN", "before_relaxation": {"source": "a calculated one from the Alexandria database", "space_group": "P4/mbm", "cell": {"a": 9.594, "c": 2.934}, "sites": [["Rh", "2c", 0, 0.5, 0.5], ["Rh", "8j", 0.0766, 0.2203, 0.5], ["Zn", "4g", 0.1755, 0.6755, 0], ["Sn", "2a", 0, 0, 0], ["B", "4g", 0.3776, 0.8776, 0]]}}, "values": {"formation_energy_eV_per_atom": -0.407, "energy_above_hull_meV_per_atom": 93, "cohesive_energy_eV_per_atom": 4.99, "band_gap_eV": 0.0, "states_at_fermi_level_per_eV_per_atom": 0.23, "unenhanced_sommerfeld_coefficient_mJ_per_K2_per_mol_of_atoms": 0.54, "density_g_per_cm3": 9.95, "volume_Å3_per_atom": 13.11, "magnetic_order": "none", "formation_energy_with_spin_orbit_eV_per_atom": -0.404, "band_gap_with_spin_orbit_eV": 0.0, "states_at_fermi_level_with_spin_orbit_per_eV_per_atom": 0.23, "dimensions_of_bonding": 3, "is_polar": false, "nearest_neighbours_Å": {"Rh–B": 2.13, "Rh–Sn": 2.65, "Zn–B": 2.71}, "neighbours": {"Rh1": "4 B at 2.20 Å, 6 Rh (4 at 2.75 and 2 at 2.92 Å) and 4 Zn at 2.77 Å", "Rh2": "2 B at 2.13 Å (86° apart), 2 Sn at 2.65 Å, 6 Rh at 2.73 to 3.12 Å and 4 Zn (2 at 2.80 and 2 at 2.97 Å)", "Zn": "3 B (1 at 2.71 and 2 at 2.87 Å), 10 Rh (2 at 2.77, 4 at 2.80 and 4 at 2.97 Å) and 2 Zn at 2.92 Å", "Sn": "8 Rh at 2.65 Å and 2 Sn at 2.92 Å", "B": "6 Rh (4 at 2.13 and 2 at 2.20 Å) and 3 Zn (1 at 2.71 and 2 at 2.87 Å) [BRh₆ trigonal prism]"}, "shortest_distances_of_other_pairs_Å": {"Zn–Sn": 3.5}, "lowest_mixture_of_other_formulas": [{"formula": "Rh3Zn2Sn", "space_group": "P-3m1", "share_of_atoms": 0.6, "formation_energy_eV_per_atom": -0.543, "structure_is_by_analogy": true}, {"formula": "RhB", "space_group": "P6_3/mmc", "share_of_atoms": 0.4, "formation_energy_eV_per_atom": -0.435, "structure_is_from": "the Materials Project"}], "energy_above_that_mixture_meV_per_atom": 93}, "notes_on_the_results": {"notes": ["The formation energy is relative to fcc Rh, hcp Zn, grey Sn and α-rhombohedral B.", "No lower state came from starting with parallel spins.", "Its electrons could fill whole bands, but these overlap the next by at least 1.64 eV."]}, "run_times": {"relaxation_and_ground_state": ["The learned potential PET-MAD, first guess at the structure, which DFT may not use (20 atoms): 11 s on 4 vCPUs (AMD EPYC).", "r²SCAN single point, 4 runs (20 atoms): from 23 s (126 k-points, light settings) to 44 s (126 k-points, spin-polarised, light settings) on 4 vCPUs (Intel Xeon), summing to 2.4 min.", "r²SCAN single point (20 atoms, 324 k-points): 20 s on 16 vCPUs (Intel Xeon).", "r²SCAN relaxation (20 atoms, 144 k-points, 5 steps): 17 s on 16 vCPUs (Intel Xeon).", "r²SCAN single point with band energies (20 atoms, 162 k-points, bands at 114 k-points): 23 s on 16 vCPUs (Intel Xeon).", "r²SCAN single point with density of states (20 atoms, 90 k-points, 720-point k-mesh for the density of states): 16 s on 16 vCPUs (Intel Xeon).", "r²SCAN+SOC single point with density of states (20 atoms, 90 k-points, 720-point k-mesh for the density of states): 67 s on 16 vCPUs (Intel Xeon).", "Together these used 49 vCPU-minutes."]}}